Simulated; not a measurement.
{"material": "amorphous Si₈₈Ti₁₂ oxide", "nominal_atomic_percent": {"O": 66.67, "Si": 29.33, "Ti": 4.0}, "how_its_cells_were_made": "The learned potential PET-MAD-S 1.6 cooled 6 melts of about 99 atoms (starting temperature 4200 to 4500 K) at 91 to 99 K/ps, with its pressure corrected to DFT's, to 45% of their starting temperature, and then to 300 K in a few ps. VASP, in r²SCAN+rVV10 without spin, then relaxed each glass's atoms and volume at 0 K. Springs kept the hot anions from pairing. So fast a quench leaves more disorder than a real glass has, and the composition may really crystallise or unmix.", "cells": 6, "density": {"method": "The volume that VASP's r²SCAN+rVV10 gave after the learned potential's quench.", "known_error": "It was 4% from the measured density (root mean square) in 45 oxide glasses and dense films.", "caution": "Some of these results are doubtful; see the notes after them.", "g_per_cm3": 2.38, "notes_on_the_results": {"caution": ["In cell 4, 13% of the volume lies over 2.2 Å from any atom, where another cell of this glass has 2%. Such holes can put the density, the conductivity and the dielectric constants far under a dense film's."]}}, "thermal_conductivity": {"method": "Calculated by the harmonic theory of Allen and Feldman, in r²SCAN+rVV10 without spin, by our plane-wave PAW DFT code. That relaxed each cell's atoms again at its volume, to 0.003 eV/Å, and found its force constants by perturbation theory, at 500 eV and Γ. They were interpolated to 4×4×4 wavevectors, with the long-ranged forces of the Born charges. A mode's diffusivity sums its couplings to the others by the heat flux, and we gave that sum's delta function a Gaussian's standard deviation of 1.5 meV, which is four spacings of the lower half of the modes. The modes have Bose–Einstein statistics, and the structure is frozen at every temperature. Anharmonicity, the long free paths of sound waves, any electrons' heat and a film's interfaces are left out.", "known_error": "It usually reads low, and it failed its check on films. For about 55 bulk oxide glasses at room temperature, it gave a median 0.8 of the measured value, and 0.65 to 1.1 for eight in ten. About a quarter of those were measured as diffusivities, which we multiplied by our own heat capacities. For 19 oxide and nitride films the median was 0.8 too, but that range was 0.5 to 1.6, and it predicted the changes between one laboratory's films no better than assuming none. In–Zn and In–Ga–Zn oxides read 0.45 to 0.75, and no oxide of Hf or Zr could be checked. Other temperatures are nearly unchecked, and the cold values can be much lower still, as Si₃N₄'s was at 100 K.", "numerical_tests": "In tests on three to fourteen oxide cells each, other k-points, a higher cutoff or HSE06 moved the value at 300 K by under 2%. Twice the atoms moved Al₂O₃'s by 2%, and SiO₂'s by −1 ± 8%. VASP's force constants, with our own sum, agreed within 3% in two cells.", "at_300_k_w_per_m_k": 0.902, "its_standard_error_over_the_cells": 0.04, "by_cell_at_300_k_w_per_m_k": {"1": 0.931, "2": 0.989, "3": 0.802, "4": 0.772, "5": 0.983, "6": 0.933}, "thermal_diffusivity_at_300_k_mm2_per_s": 0.525, "by_temperature_w_per_m_k": {"100 K": 0.457, "150 K": 0.629, "200 K": 0.749, "250 K": 0.836, "300 K": 0.902, "400 K": 0.993, "500 K": 1.05, "600 K": 1.09}}, "minimum_thermal_conductivity": {"method": "Cahill and Pohl's formula, for comparison, with the speeds of sound from Voigt's averages of VASP's r²SCAN+rVV10 elastic constants. For those a learned potential proposed how the ions follow a strain.", "known_error": "For about 75 oxides and nitrides, the value at 300 K was a median 1.0 times the measured one, and 0.7 to 1.6 for eight in ten. Such cells' Young's moduli average about a fifth under the measured ones, so the speeds are probably a tenth low.", "longitudinal_and_transverse_speeds_km_per_s": [5.81, 3.42], "at_300_k_w_per_m_k": 1.0, "at_high_temperature_w_per_m_k": 1.2}, "thermodynamics": {"method": "Our harmonic sums over the same r²SCAN+rVV10 modes of our DFT code, at constant volume.", "known_error": "They weren't checked against measurements. They leave out anharmonicity, expansion, the glass transition and the configurational entropy.", "heat_capacity_j_per_g_k": {"100 K": 0.259, "150 K": 0.405, "200 K": 0.529, "250 K": 0.633, "300 K": 0.721, "400 K": 0.854, "500 K": 0.945, "600 K": 1.01}, "vibrational_entropy_at_300_k_j_per_k_and_mole_of_atoms": 14.4, "zero_point_energy_mev_per_atom": 102.0}, "vibrations": {"method": "Our sums over the same harmonic r²SCAN+rVV10 modes and Allen–Feldman diffusivities of our DFT code, with the cells pooled. A participation ratio is 1 where all atoms share a mode's energy equally.", "known_error": "They weren't checked against measurements. In four cells of various glasses, VASP's wavenumbers agreed within about 5 cm⁻¹ (root mean square). So small a cell describes the lowest band poorly, and overstates a localised mode's participation ratio.", "columns": ["per cent of the modes", "their mean diffusivity in mm²/s", "per cent of the conductivity at 300 K", "their mean participation ratio at Γ", "per cent of the infrared intensity at Γ, by the Born charges of every cell"], "by_wavenumber_per_cm": {"0 to 100": [6.4, 0.954, 19.0, 0.48, 0.1], "100 to 200": [11.5, 0.796, 27.7, 0.51, 0.2], "200 to 300": [12.1, 0.602, 20.5, 0.49, 0.9], "300 to 400": [13.5, 0.423, 14.3, 0.47, 4.8], "400 to 500": [11.3, 0.312, 7.8, 0.44, 10.0], "500 to 600": [5.5, 0.288, 2.9, 0.39, 2.9], "600 to 700": [5.3, 0.305, 2.4, 0.33, 3.9], "700 to 800": [6.7, 0.277, 2.2, 0.3, 5.5], "800 to 900": [6.9, 0.166, 1.1, 0.22, 10.8], "900 to 1000": [4.9, 0.129, 0.4, 0.13, 20.3], "1000 to 1100": [7.5, 0.19, 0.7, 0.21, 27.9], "1100 to 1200": [6.5, 0.263, 0.7, 0.2, 11.1], "1200 to 1300": [2.0, 0.21, 0.1, 0.09, 1.7]}}, "dielectric_response": {"method": "Perturbation theory in r²SCAN+rVV10 by our DFT code, on a shifted 2×2×2 mesh, with the ions' part from the harmonic modes at Γ. One soft mode can dominate that part in a cell, so these are medians over every cell.", "known_error": "These weren't themselves checked against measurements. In 356 oxide cells both constants were a median 2% above those of a method in VASP, whose static constant erred by about 25% against measured oxides. That one was 1.6 to 1.8 times too high for five of nine films with much La or Zr, and only 0.4 to 0.6 of the four highest measured constants, those of Nb₂O₅, SrTa₂O₆, LaLuO₃ and a bismuth borate.", "electronic_dielectric_constant": 2.4, "static_dielectric_constant": 4.61, "mean_born_charges_e": {"O": -1.7, "Si": 3.34, "Ti": 3.7}}, "run_times": ["r²SCAN+rVV10 relaxation, perturbation theory with a field and Allen–Feldman sums in our DFT code, 6 runs (99 atoms): 431 to 848 s each on 16 vCPUs (AMD EPYC)."]}